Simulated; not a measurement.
{"material": "amorphous Al₀.₅In₀.₅O₁.₂₉N₀.₁₄ on GaN", "family": "amorphous insulators on GaN and silicon carbide", "design": {"channel": "GaN", "host": "Al", "guest": "In", "share": 0.5, "nitrogen": 0.1}, "what": "one periodic stack of amorphous Al₀.₅In₀.₅O₁.₂₉N₀.₁₄ and GaN(0001), with two interfaces", "formula": "Al26Ga120In26H18N128O75", "method": "Quenched from the melt with the learned potential PET-MAD, and partly relaxed in r²SCAN with the channel's inner planes held. The barriers use this stack's line-up, HSE06 edges for the channel, and dielectric-dependent PBE0 edges for the vibrating glass. The channel is two mirrored halves, whose backs are capped with hydrogen and face each other across a gap.", "check_against_measurements": {"summary": "Barriers for holes were compared with 18 photoemission values from three groups, mostly of simple oxides on GaN. A change of insulator within one group's values was 0.63 eV off, against 1.03 eV for predicting no change, but among the metal oxides alone it was hardly better than predicting no change. Barriers for electrons failed the same check (1.6 eV off, no better than no change), and oxynitrides, the interface's own dipole and the other properties are unchecked.", "properties": {"barrier for holes": {"bar": "missed, with an error in a change of 0.63 eV, where 0.5 was allowed and predicting no change gives 1.03", "least_change_taken_as_resolved": "0.65 eV"}}, "failed": {"barrier for electrons": "an error in a change of 1.63 eV, against a bar of 0.50 and 1.60 for predicting no change"}}, "caveats": ["By our own rule, a cell is partly crystallised if its cations' strongest Bragg peak is over half a perfect crystal's. Glassy ones have 0.15 to 0.4 of it, and some lie between.", "The hybrid's gaps of these glasses can miss those of real films by about 2 eV either way. Silica's is 9.9 eV against a measured 8.9 (Afanas'ev and Stesmans, 2000), and MgO's barriers on GaN are 2.3 eV for holes and 0.1 for electrons, against a measured 1.2 and 2.8 (Supardan and colleagues, 2019)."], "caution": "Some of these results are doubtful; see the notes after them.", "against_photoemission": "This very pair wasn't compared. In the check's Al₂O₃ on GaN, the insulator's conduction edge over the channel's valence edge is 0.13 eV above the median of 3 series of measurements (whose values span 0.8 eV), and the barrier for holes is within 0.1 eV of the median of 2 series of measurements (whose values span 0.8 eV). In the check's Al₀.₆₄Ti₀.₃₆O₁.₆₈ on GaN, the insulator's conduction edge over the channel's valence edge is 1.55 eV above one group's measured value, and the barrier for holes is 0.66 eV above one group's measured value. Nitrogen moves the valence edge, and this design may miss by another amount.", "quench_ps": 13.8, "partly_crystallised": false, "strongest_bragg_peak_of_the_cations": 0.187, "barriers_ev": {"electrons": -0.723, "holes": 0.983}, "r2scan_gap_at_one_k_point_ev": 1.489, "largest_force_left_ev_angstrom": 0.029, "structure_from_learned_potential": {"lattice_angstrom": [[9.567, 5.524, 0.0], [-9.567, 5.524, 0.0], [0.0, 0.0, 47.409]], "sites_fractional": [["Ga", 0.0015, 0.5008, 0.5896], ["Ga", 0.1651, 0.8378, 0.5931], ["Ga", 0.001, 0.9994, 0.5925], ["Ga", 0.1651, 0.3299, 0.591], ["Ga", 0.3318, 0.6654, 0.5913], ["Ga", 0.3405, 0.1737, 0.5927], ["Ga", 0.505, 0.5022, 0.5913], ["Ga", 0.6656, 0.8333, 0.5919], ["Ga", 0.4994, 0.0028, 0.5926], ["Ga", 0.6737, 0.338, 0.595], ["Ga", 0.8338, 0.6695, 0.5896], ["Ga", 0.8338, 0.166, 0.5936], ["N", 0.1673, 0.6712, 0.5784], ["N", 0.3339, 0.0029, 0.5791], ["N", 0.1697, 0.1665, 0.5789], ["N", 0.3335, 0.4983, 0.5787], ["N", 0.4973, 0.8349, 0.5787], ["N", 0.5077, 0.3357, 0.5782], ["N", 0.6678, 0.6695, 0.5772], ["N", 0.8339, 0.0009, 0.5788], ["N", 0.6686, 0.1688, 0.58], ["N", 0.8346, 0.5008, 0.578], ["N", 0.0006, 0.8361, 0.5775], ["N", 0.9988, 0.3318, 0.5778], ["Ga", 0.167, 0.6681, 0.5371], ["Ga", 0.3334, 0.0004, 0.5377], ["Ga", 0.1673, 0.1662, 0.5374], ["Ga", 0.3336, 0.4997, 0.5372], ["Ga", 0.4998, 0.8339, 0.5374], ["Ga", 0.5015, 0.3333, 0.5375], ["Ga", 0.6667, 0.6672, 0.5366], ["Ga", 0.8335, 0.0002, 0.5376], ["Ga", 0.6672, 0.1675, 0.5381], ["Ga", 0.8324, 0.4992, 0.537], ["Ga", 0.0006, 0.8342, 0.5369], ["Ga", 0.9993, 0.3324, 0.5369], ["N", 0.0, 0.5, 0.5235], ["N", 0.1667, 0.8333, 0.5235], ["N", 0.0, 0.0, 0.5235], ["N", 0.1667, 0.3333, 0.5235], ["N", 0.3333, 0.6667, 0.5235], ["N", 0.3333, 0.1667, 0.5235], ["N", 0.5, 0.5, 0.5235], ["N", 0.6667, 0.8333, 0.5235], ["N", 0.5, 0.0, 0.5235], ["N", 0.6667, 0.3333, 0.5235], ["N", 0.8333, 0.6667, 0.5235], ["N", 0.8333, 0.1667, 0.5235], ["Ga", 0.0, 0.5, 0.4823], ["Ga", 0.1667, 0.8333, 0.4823], ["Ga", 0.0, 0.0, 0.4823], ["Ga", 0.1667, 0.3333, 0.4823], ["Ga", 0.3333, 0.6667, 0.4823], ["Ga", 0.3333, 0.1667, 0.4823], ["Ga", 0.5, 0.5, 0.4823], ["Ga", 0.6667, 0.8333, 0.4823], ["Ga", 0.5, 0.0, 0.4823], ["Ga", 0.6667, 0.3333, 0.4823], ["Ga", 0.8333, 0.6667, 0.4823], ["Ga", 0.8333, 0.1667, 0.4823], ["N", 0.1667, 0.6667, 0.4688], ["N", 0.3333, 1.0, 0.4688], ["N", 0.1667, 0.1667, 0.4688], ["N", 0.3333, 0.5, 0.4688], ["N", 0.5, 0.8333, 0.4688], ["N", 0.5, 0.3333, 0.4688], ["N", 0.6667, 0.6667, 0.4688], ["N", 0.8333, 1.0, 0.4688], ["N", 0.6667, 0.1667, 0.4688], ["N", 0.8333, 0.5, 0.4688], ["N", 0.0, 0.8333, 0.4688], ["N", 1.0, 0.3333, 0.4688], ["Ga", 0.1667, 0.6667, 0.4275], ["Ga", 0.3333, 1.0, 0.4275], ["Ga", 0.1667, 0.1667, 0.4275], ["Ga", 0.3333, 0.5, 0.4275], ["Ga", 0.5, 0.8333, 0.4275], ["Ga", 0.5, 0.3333, 0.4275], ["Ga", 0.6667, 0.6667, 0.4275], ["Ga", 0.8333, 1.0, 0.4275], ["Ga", 0.6667, 0.1667, 0.4275], ["Ga", 0.8333, 0.5, 0.4275], ["Ga", 0.0, 0.8333, 0.4275], ["Ga", 1.0, 0.3333, 0.4275], ["N", 0.0, 0.5, 0.414], ["N", 0.1667, 0.8333, 0.414], ["N", 0.0, 0.0, 0.414], ["N", 0.1667, 0.3333, 0.414], ["N", 0.3333, 0.6667, 0.414], ["N", 0.3333, 0.1667, 0.414], ["N", 0.5, 0.5, 0.414], ["N", 0.6667, 0.8333, 0.414], ["N", 0.5, 0.0, 0.414], ["N", 0.6667, 0.3333, 0.414], ["N", 0.8333, 0.6667, 0.414], ["N", 0.8333, 0.1667, 0.414], ["Ga", 0.0, 0.5, 0.3727], ["Ga", 0.1667, 0.8333, 0.3727], ["Ga", 0.0, 0.0, 0.3727], ["Ga", 0.1667, 0.3333, 0.3727], ["Ga", 0.3333, 0.6667, 0.3727], ["Ga", 0.3333, 0.1667, 0.3727], ["Ga", 0.5, 0.5, 0.3727], ["Ga", 0.6667, 0.8333, 0.3727], ["Ga", 0.5, 0.0, 0.3727], ["Ga", 0.6667, 0.3333, 0.3727], ["Ga", 0.8333, 0.6667, 0.3727], ["Ga", 0.8333, 0.1667, 0.3727], ["N", 0.1667, 0.6667, 0.3592], ["N", 0.3333, 1.0, 0.3592], ["N", 0.1667, 0.1667, 0.3592], ["N", 0.3333, 0.5, 0.3592], ["N", 0.5, 0.8333, 0.3592], ["N", 0.5, 0.3333, 0.3592], ["N", 0.6667, 0.6667, 0.3592], ["N", 0.8333, 1.0, 0.3592], ["N", 0.6667, 0.1667, 0.3592], ["N", 0.8333, 0.5, 0.3592], ["N", 0.0, 0.8333, 0.3592], ["N", 1.0, 0.3333, 0.3592], ["H", 0.3333, 1.0, 0.3377], ["H", 0.1667, 0.1667, 0.3377], ["H", 0.3333, 0.5, 0.3377], ["H", 0.5, 0.8333, 0.3377], ["H", 0.6667, 0.6667, 0.3377], ["H", 0.6667, 0.1667, 0.3377], ["H", 0.8333, 0.5, 0.3377], ["H", 0.0, 0.8333, 0.3377], ["H", 1.0, 0.3333, 0.3377], ["Ga", 0.9999, 0.5023, 0.9995], ["Ga", 0.1637, 0.8313, 0.9988], ["Ga", 0.9961, 0.9942, 1.0], ["Ga", 0.1674, 0.3346, 0.002], ["Ga", 0.3364, 0.6683, 0.0005], ["Ga", 0.3328, 0.1637, 0.001], ["Ga", 0.4986, 0.4982, 0.9991], ["Ga", 0.6671, 0.8327, 0.0005], ["Ga", 0.505, 0.0017, 0.9996], ["Ga", 0.6681, 0.3328, 0.9988], ["Ga", 0.833, 0.6665, 0.999], ["Ga", 0.8353, 0.168, 0.9998], ["N", 0.1679, 0.667, 0.0131], ["N", 0.3342, 0.9983, 0.0133], ["N", 0.1641, 0.1631, 0.0129], ["N", 0.3346, 0.4996, 0.0141], ["N", 0.5029, 0.835, 0.0141], ["N", 0.5002, 0.3315, 0.0128], ["N", 0.6654, 0.664, 0.013], ["N", 0.8338, 0.0004, 0.0136], ["N", 0.6694, 0.1694, 0.0136], ["N", 0.8317, 0.5006, 0.0129], ["N", 0.9972, 0.8306, 0.0138], ["N", 0.0011, 0.3357, 0.0138], ["Ga", 0.1668, 0.6669, 0.0543], ["Ga", 0.3335, 0.9992, 0.0543], ["Ga", 0.1661, 0.1657, 0.0547], ["Ga", 0.3342, 0.5004, 0.0549], ["Ga", 0.5006, 0.8339, 0.0548], ["Ga", 0.5006, 0.3334, 0.0543], ["Ga", 0.6667, 0.6661, 0.0543], ["Ga", 0.8335, 0.0003, 0.0546], ["Ga", 0.6669, 0.1671, 0.0545], ["Ga", 0.833, 0.5002, 0.0542], ["Ga", 0.9997, 0.8327, 0.0546], ["Ga", 0.9997, 0.3338, 0.0547], ["N", 0.0, 0.5, 0.0683], ["N", 0.1667, 0.8333, 0.0683], ["N", 0.0, 0.0, 0.0683], ["N", 0.1667, 0.3333, 0.0683], ["N", 0.3333, 0.6667, 0.0683], ["N", 0.3333, 0.1667, 0.0683], ["N", 0.5, 0.5, 0.0683], ["N", 0.6667, 0.8333, 0.0683], ["N", 0.5, 0.0, 0.0683], ["N", 0.6667, 0.3333, 0.0683], ["N", 0.8333, 0.6667, 0.0683], ["N", 0.8333, 0.1667, 0.0683], ["Ga", 0.0, 0.5, 0.1096], ["Ga", 0.1667, 0.8333, 0.1096], ["Ga", 0.0, 0.0, 0.1096], ["Ga", 0.1667, 0.3333, 0.1096], ["Ga", 0.3333, 0.6667, 0.1096], ["Ga", 0.3333, 0.1667, 0.1096], ["Ga", 0.5, 0.5, 0.1096], ["Ga", 0.6667, 0.8333, 0.1096], ["Ga", 0.5, 0.0, 0.1096], ["Ga", 0.6667, 0.3333, 0.1096], ["Ga", 0.8333, 0.6667, 0.1096], ["Ga", 0.8333, 0.1667, 0.1096], ["N", 0.1667, 0.6667, 0.1231], ["N", 0.3333, 1.0, 0.1231], ["N", 0.1667, 0.1667, 0.1231], ["N", 0.3333, 0.5, 0.1231], ["N", 0.5, 0.8333, 0.1231], ["N", 0.5, 0.3333, 0.1231], ["N", 0.6667, 0.6667, 0.1231], ["N", 0.8333, 1.0, 0.1231], ["N", 0.6667, 0.1667, 0.1231], ["N", 0.8333, 0.5, 0.1231], ["N", 0.0, 0.8333, 0.1231], ["N", 1.0, 0.3333, 0.1231], ["Ga", 0.1667, 0.6667, 0.1643], ["Ga", 0.3333, 1.0, 0.1643], ["Ga", 0.1667, 0.1667, 0.1643], ["Ga", 0.3333, 0.5, 0.1643], ["Ga", 0.5, 0.8333, 0.1643], ["Ga", 0.5, 0.3333, 0.1643], ["Ga", 0.6667, 0.6667, 0.1643], ["Ga", 0.8333, 1.0, 0.1643], ["Ga", 0.6667, 0.1667, 0.1643], ["Ga", 0.8333, 0.5, 0.1643], ["Ga", 0.0, 0.8333, 0.1643], ["Ga", 1.0, 0.3333, 0.1643], ["N", 0.0, 0.5, 0.1778], ["N", 0.1667, 0.8333, 0.1778], ["N", 0.0, 0.0, 0.1778], ["N", 0.1667, 0.3333, 0.1778], ["N", 0.3333, 0.6667, 0.1778], ["N", 0.3333, 0.1667, 0.1778], ["N", 0.5, 0.5, 0.1778], ["N", 0.6667, 0.8333, 0.1778], ["N", 0.5, 0.0, 0.1778], ["N", 0.6667, 0.3333, 0.1778], ["N", 0.8333, 0.6667, 0.1778], ["N", 0.8333, 0.1667, 0.1778], ["Ga", 0.0, 0.5, 0.2191], ["Ga", 0.1667, 0.8333, 0.2191], ["Ga", 0.0, 0.0, 0.2191], ["Ga", 0.1667, 0.3333, 0.2191], ["Ga", 0.3333, 0.6667, 0.2191], ["Ga", 0.3333, 0.1667, 0.2191], ["Ga", 0.5, 0.5, 0.2191], ["Ga", 0.6667, 0.8333, 0.2191], ["Ga", 0.5, 0.0, 0.2191], ["Ga", 0.6667, 0.3333, 0.2191], ["Ga", 0.8333, 0.6667, 0.2191], ["Ga", 0.8333, 0.1667, 0.2191], ["N", 0.1667, 0.6667, 0.2326], ["N", 0.3333, 1.0, 0.2326], ["N", 0.1667, 0.1667, 0.2326], ["N", 0.3333, 0.5, 0.2326], ["N", 0.5, 0.8333, 0.2326], ["N", 0.5, 0.3333, 0.2326], ["N", 0.6667, 0.6667, 0.2326], ["N", 0.8333, 1.0, 0.2326], ["N", 0.6667, 0.1667, 0.2326], ["N", 0.8333, 0.5, 0.2326], ["N", 0.0, 0.8333, 0.2326], ["N", 1.0, 0.3333, 0.2326], ["H", 0.3333, 1.0, 0.2541], ["H", 0.1667, 0.1667, 0.2541], ["H", 0.3333, 0.5, 0.2541], ["H", 0.5, 0.8333, 0.2541], ["H", 0.6667, 0.6667, 0.2541], ["H", 0.6667, 0.1667, 0.2541], ["H", 0.8333, 0.5, 0.2541], ["H", 0.0, 0.8333, 0.2541], ["H", 1.0, 0.3333, 0.2541], ["O", 0.0402, 0.0771, 0.7466], ["O", 0.8708, 0.3115, 0.6981], ["O", 0.9115, 0.0895, 0.8564], ["O", 0.3318, 0.2659, 0.7264], ["O", 0.5818, 0.5777, 0.7885], ["N", 0.5201, 0.7202, 0.6843], ["Al", 0.2619, 0.7003, 0.831], ["O", 0.8357, 0.8409, 0.7788], ["O", 0.8148, 0.068, 0.7936], ["O", 0.0758, 0.2914, 0.8178], ["O", 0.3073, 0.8128, 0.8031], ["In", 0.4424, 0.033, 0.8088], ["O", 0.3767, 0.202, 0.6313], ["O", 0.2933, 0.8899, 0.7453], ["O", 0.5585, 0.8403, 0.8575], ["O", 0.1148, 0.9373, 0.6811], ["O", 0.6175, 0.1775, 0.7429], ["O", 0.1486, 0.8392, 0.961], ["In", 0.9629, 0.9578, 0.7053], ["In", 0.68, 0.1758, 0.6588], ["O", 0.0106, 0.163, 0.6838], ["Al", 0.992, 0.1507, 0.6461], ["O", 0.8171, 0.7933, 0.8394], ["O", 0.1282, 0.3202, 0.6302], ["N", 0.6427, 0.0304, 0.6936], ["O", 0.7774, 0.795, 0.9083], ["O", 0.833, 0.6812, 0.9591], ["O", 0.5658, 0.5975, 0.8649], ["O", 0.3227, 0.8296, 0.914], ["In", 0.3384, 0.5007, 0.937], ["Al", 0.9852, 0.8237, 0.6518], ["O", 0.1164, 0.3614, 0.734], ["Al", 0.7443, 0.1774, 0.7186], ["O", 0.0398, 0.0399, 0.811], ["In", 0.1464, 0.9249, 0.7659], ["Al", 0.978, 0.5968, 0.8009], ["O", 0.5383, 0.9558, 0.7803], ["Al", 0.1218, 0.5143, 0.752], ["O", 0.2525, 0.2175, 0.8482], ["O", 0.0806, 0.5761, 0.8277], ["Al", 0.8296, 0.8302, 0.9453], ["Al", 0.2183, 0.1845, 0.8101], ["O", 0.6443, 0.9884, 0.9065], ["O", 0.9633, 0.6533, 0.6712], ["Al", 0.7098, 0.3461, 0.8262], ["O", 0.8463, 0.1812, 0.9613], ["In", 0.3722, 0.5242, 0.7936], ["N", 0.5155, 0.0031, 0.9599], ["Al", 0.3837, 0.8138, 0.7656], ["O", 0.5302, 0.4948, 0.6289], ["In", 0.5205, 0.8317, 0.9388], ["O", 0.1695, 0.3332, 0.9624], ["Al", 0.1227, 0.4428, 0.8353], ["O", 0.4737, 0.8157, 0.7329], ["In", 0.4754, 0.8256, 0.6516], ["O", 0.8526, 0.6706, 0.6284], ["In", 0.456, 0.2927, 0.7669], ["O", 0.981, 0.9789, 0.9598], ["O", 0.3681, 0.6687, 0.9628], ["O", 0.8045, 0.3439, 0.854], ["In", 0.6654, 0.5839, 0.8288], ["O", 0.3233, 0.1585, 0.9605], ["Al", 0.8557, 0.9971, 0.7611], ["O", 0.8405, 0.1557, 0.6333], ["Al", 0.9377, 0.1234, 0.82], ["O", 0.3156, 0.8413, 0.6833], ["In", 0.4516, 0.0143, 0.7143], ["Al", 0.1535, 0.4866, 0.6426], ["O", 0.0268, 0.7783, 0.7993], ["O", 0.1827, 0.5167, 0.9173], ["O", 0.0056, 0.4978, 0.6297], ["In", 0.7586, 0.9091, 0.8729], ["In", 0.0083, 0.3467, 0.9383], ["O", 0.5595, 0.4558, 0.6792], ["Al", 0.6288, 0.6261, 0.9], ["O", 0.6008, 0.4488, 0.738], ["O", 0.6699, 0.3365, 0.9588], ["O", 0.4702, 0.1517, 0.9087], ["O", 0.3043, 0.6403, 0.6304], ["Al", 0.4401, 0.6593, 0.8647], ["O", 0.9943, 0.5095, 0.7726], ["Al", 0.5272, 0.3504, 0.648], ["In", 0.311, 0.0223, 0.6578], ["In", 0.4281, 0.2325, 0.87], ["O", 0.9889, 0.8048, 0.734], ["O", 0.9859, 0.5004, 0.9611], ["O", 0.8066, 0.1153, 0.7455], ["In", 0.7255, 0.6646, 0.7523], ["O", 0.4264, 0.0535, 0.8521], ["In", 0.4708, 0.9464, 0.8808], ["Al", 0.1883, 0.2558, 0.7462], ["O", 0.1495, 0.8655, 0.631], ["Al", 0.8736, 0.5302, 0.6447], ["O", 0.0027, 0.5925, 0.8966], ["O", 0.294, 0.6193, 0.7667], ["Al", 0.4935, 0.3368, 0.7069], ["N", 0.2788, 0.3183, 0.7808], ["O", 0.0166, 0.1766, 0.9139], ["O", 0.4855, 0.4772, 0.9602], ["Al", 0.9213, 0.4175, 0.8805], ["O", 0.164, 0.4665, 0.6785], ["N", 0.4802, 0.1828, 0.6852], ["In", 0.1496, 0.1551, 0.9408], ["O", 0.8008, 0.5178, 0.8109], ["O", 0.0013, 0.0066, 0.6318], ["O", 0.5629, 0.36, 0.8382], ["Al", 0.6917, 0.1173, 0.7743], ["Al", 0.6186, 0.8659, 0.7098], ["O", 0.3165, 0.3024, 0.9091], ["O", 0.8421, 0.8175, 0.6731], ["Al", 0.0361, 0.326, 0.6989], ["In", 0.6433, 0.6626, 0.6587], ["O", 0.6553, 0.2123, 0.8012], ["In", 0.6812, 0.1607, 0.9356], ["O", 0.7566, 0.8622, 0.7299], ["N", 0.3121, 0.1003, 0.7905], ["O", 0.0655, 0.3952, 0.8699], ["In", 0.1126, 0.2342, 0.8757], ["O", 0.6618, 0.4957, 0.9113], ["O", 0.2913, 0.7182, 0.8684], ["O", 0.6318, 0.8073, 0.6294], ["O", 0.4817, 0.6567, 0.9069], ["O", 0.6865, 0.8319, 0.9614], ["Al", 0.9281, 0.8561, 0.8103], ["In", 0.4996, 0.3267, 0.9354], ["In", 0.3244, 0.6504, 0.7022], ["In", 0.8498, 0.5284, 0.9341], ["N", 0.3204, 0.566, 0.8334], ["O", 0.8392, 0.3351, 0.9131], ["O", 0.1418, 0.6096, 0.7214], ["In", 0.1, 0.7542, 0.7037], ["Al", 0.1871, 0.6619, 0.901], ["O", 0.4939, 0.0048, 0.6327], ["In", 0.3293, 0.9769, 0.9427], ["N", 0.6996, 0.3604, 0.6366]]}, "structure_after_r2scan": {"lattice_angstrom": [[9.567, 5.524, 0.0], [-9.567, 5.524, 0.0], [0.0, 0.0, 47.409]], "sites_fractional": [["Ga", 1.0, 0.5, 0.5898], ["Ga", 0.1632, 0.8374, 0.5932], ["Ga", 0.9994, 0.9988, 0.5927], ["Ga", 0.1638, 0.3292, 0.591], ["Ga", 0.33, 0.6643, 0.5912], ["Ga", 0.339, 0.173, 0.5926], ["Ga", 0.5038, 0.5014, 0.5912], ["Ga", 0.6637, 0.8322, 0.5921], ["Ga", 0.4976, 0.0016, 0.5925], ["Ga", 0.672, 0.3369, 0.5949], ["Ga", 0.8328, 0.6686, 0.5897], ["Ga", 0.8323, 0.1652, 0.5934], ["N", 0.1657, 0.6707, 0.5785], ["N", 0.3322, 0.0021, 0.5792], ["N", 0.1683, 0.1658, 0.5789], ["N", 0.3323, 0.4976, 0.5787], ["N", 0.4958, 0.8338, 0.5787], ["N", 0.5063, 0.335, 0.5782], ["N", 0.6669, 0.669, 0.5774], ["N", 0.8322, 0.9998, 0.5789], ["N", 0.6671, 0.1678, 0.58], ["N", 0.8334, 0.4999, 0.578], ["N", 0.9993, 0.8358, 0.5776], ["N", 0.9977, 0.3314, 0.5778], ["Ga", 0.1667, 0.6681, 0.5372], ["Ga", 0.3331, 0.0003, 0.5377], ["Ga", 0.1671, 0.1662, 0.5374], ["Ga", 0.3334, 0.4995, 0.5372], ["Ga", 0.4996, 0.8338, 0.5374], ["Ga", 0.5014, 0.3333, 0.5374], ["Ga", 0.6667, 0.6673, 0.5367], ["Ga", 0.8333, 0.0, 0.5377], ["Ga", 0.667, 0.1674, 0.538], ["Ga", 0.8324, 0.4992, 0.537], ["Ga", 0.0004, 0.8342, 0.5369], ["Ga", 0.9992, 0.3324, 0.5369], ["N", 0.0, 0.5, 0.5235], ["N", 0.1667, 0.8333, 0.5235], ["N", 0.0, 0.0, 0.5235], ["N", 0.1667, 0.3333, 0.5235], ["N", 0.3333, 0.6667, 0.5235], ["N", 0.3333, 0.1667, 0.5235], ["N", 0.5, 0.5, 0.5235], ["N", 0.6667, 0.8333, 0.5235], ["N", 0.5, 0.0, 0.5235], ["N", 0.6667, 0.3333, 0.5235], ["N", 0.8333, 0.6667, 0.5235], ["N", 0.8333, 0.1667, 0.5235], ["Ga", 0.0, 0.5, 0.4823], ["Ga", 0.1667, 0.8333, 0.4823], ["Ga", 0.0, 0.0, 0.4823], ["Ga", 0.1667, 0.3333, 0.4823], ["Ga", 0.3333, 0.6667, 0.4823], ["Ga", 0.3333, 0.1667, 0.4823], ["Ga", 0.5, 0.5, 0.4823], ["Ga", 0.6667, 0.8333, 0.4823], ["Ga", 0.5, 0.0, 0.4823], ["Ga", 0.6667, 0.3333, 0.4823], ["Ga", 0.8333, 0.6667, 0.4823], ["Ga", 0.8333, 0.1667, 0.4823], ["N", 0.1667, 0.6667, 0.4688], ["N", 0.3333, 1.0, 0.4688], ["N", 0.1667, 0.1667, 0.4688], ["N", 0.3333, 0.5, 0.4688], ["N", 0.5, 0.8333, 0.4688], ["N", 0.5, 0.3333, 0.4688], ["N", 0.6667, 0.6667, 0.4688], ["N", 0.8333, 1.0, 0.4688], ["N", 0.6667, 0.1667, 0.4688], ["N", 0.8333, 0.5, 0.4688], ["N", 0.0, 0.8333, 0.4688], ["N", 1.0, 0.3333, 0.4688], ["Ga", 0.1667, 0.6667, 0.4275], ["Ga", 0.3333, 1.0, 0.4275], ["Ga", 0.1667, 0.1667, 0.4275], ["Ga", 0.3333, 0.5, 0.4275], ["Ga", 0.5, 0.8333, 0.4275], ["Ga", 0.5, 0.3333, 0.4275], ["Ga", 0.6667, 0.6667, 0.4275], ["Ga", 0.8333, 1.0, 0.4275], ["Ga", 0.6667, 0.1667, 0.4275], ["Ga", 0.8333, 0.5, 0.4275], ["Ga", 0.0, 0.8333, 0.4275], ["Ga", 1.0, 0.3333, 0.4275], ["N", 0.0, 0.5, 0.414], ["N", 0.1667, 0.8333, 0.414], ["N", 0.0, 0.0, 0.414], ["N", 0.1667, 0.3333, 0.414], ["N", 0.3333, 0.6667, 0.414], ["N", 0.3333, 0.1667, 0.414], ["N", 0.5, 0.5, 0.414], ["N", 0.6667, 0.8333, 0.414], ["N", 0.5, 0.0, 0.414], ["N", 0.6667, 0.3333, 0.414], ["N", 0.8333, 0.6667, 0.414], ["N", 0.8333, 0.1667, 0.414], ["Ga", 0.0, 0.5, 0.3727], ["Ga", 0.1667, 0.8333, 0.3727], ["Ga", 0.0, 0.0, 0.3727], ["Ga", 0.1667, 0.3333, 0.3727], ["Ga", 0.3333, 0.6667, 0.3727], ["Ga", 0.3333, 0.1667, 0.3727], ["Ga", 0.5, 0.5, 0.3727], ["Ga", 0.6667, 0.8333, 0.3727], ["Ga", 0.5, 0.0, 0.3727], ["Ga", 0.6667, 0.3333, 0.3727], ["Ga", 0.8333, 0.6667, 0.3727], ["Ga", 0.8333, 0.1667, 0.3727], ["N", 0.1667, 0.6667, 0.3592], ["N", 0.3333, 1.0, 0.3592], ["N", 0.1667, 0.1667, 0.3592], ["N", 0.3333, 0.5, 0.3592], ["N", 0.5, 0.8333, 0.3592], ["N", 0.5, 0.3333, 0.3592], ["N", 0.6667, 0.6667, 0.3592], ["N", 0.8333, 1.0, 0.3592], ["N", 0.6667, 0.1667, 0.3592], ["N", 0.8333, 0.5, 0.3592], ["N", 0.0, 0.8333, 0.3592], ["N", 1.0, 0.3333, 0.3592], ["H", 0.3333, 1.0, 0.3377], ["H", 0.1667, 0.1667, 0.3377], ["H", 0.3333, 0.5, 0.3377], ["H", 0.5, 0.8333, 0.3377], ["H", 0.6667, 0.6667, 0.3377], ["H", 0.6667, 0.1667, 0.3377], ["H", 0.8333, 0.5, 0.3377], ["H", 0.0, 0.8333, 0.3377], ["H", 1.0, 0.3333, 0.3377], ["Ga", 0.0001, 0.5021, 0.9993], ["Ga", 0.1637, 0.8317, 0.9988], ["Ga", 0.9958, 0.994, 0.9996], ["Ga", 0.1673, 0.3337, 0.0018], ["Ga", 0.3363, 0.6685, 0.001], ["Ga", 0.3328, 0.1634, 0.0009], ["Ga", 0.4986, 0.4975, 0.9993], ["Ga", 0.6673, 0.8322, 0.0006], ["Ga", 0.5057, 0.0012, 0.9998], ["Ga", 0.6684, 0.3328, 0.9989], ["Ga", 0.8332, 0.6663, 0.999], ["Ga", 0.8349, 0.1677, 0.9995], ["N", 0.1675, 0.6669, 0.0131], ["N", 0.3347, 0.9983, 0.0132], ["N", 0.1641, 0.1626, 0.0128], ["N", 0.3344, 0.499, 0.014], ["N", 0.5036, 0.8345, 0.0142], ["N", 0.5004, 0.3313, 0.0128], ["N", 0.6655, 0.6634, 0.013], ["N", 0.834, 0.0004, 0.0134], ["N", 0.6699, 0.1696, 0.0136], ["N", 0.8322, 0.5007, 0.0128], ["N", 0.9973, 0.8309, 0.0137], ["N", 0.0012, 0.3353, 0.0135], ["Ga", 0.1666, 0.6669, 0.0543], ["Ga", 0.3335, 0.9992, 0.0544], ["Ga", 0.1659, 0.1656, 0.0547], ["Ga", 0.334, 0.5003, 0.0549], ["Ga", 0.5008, 0.8339, 0.055], ["Ga", 0.5006, 0.3334, 0.0544], ["Ga", 0.6667, 0.6661, 0.0544], ["Ga", 0.8335, 0.0004, 0.0546], ["Ga", 0.6671, 0.1672, 0.0545], ["Ga", 0.8331, 0.5003, 0.0542], ["Ga", 0.9996, 0.8328, 0.0546], ["Ga", 0.9997, 0.3338, 0.0546], ["N", 0.0, 0.5, 0.0683], ["N", 0.1667, 0.8333, 0.0683], ["N", 0.0, 0.0, 0.0683], ["N", 0.1667, 0.3333, 0.0683], ["N", 0.3333, 0.6667, 0.0683], ["N", 0.3333, 0.1667, 0.0683], ["N", 0.5, 0.5, 0.0683], ["N", 0.6667, 0.8333, 0.0683], ["N", 0.5, 0.0, 0.0683], ["N", 0.6667, 0.3333, 0.0683], ["N", 0.8333, 0.6667, 0.0683], ["N", 0.8333, 0.1667, 0.0683], ["Ga", 0.0, 0.5, 0.1096], ["Ga", 0.1667, 0.8333, 0.1096], ["Ga", 0.0, 0.0, 0.1096], ["Ga", 0.1667, 0.3333, 0.1096], ["Ga", 0.3333, 0.6667, 0.1096], ["Ga", 0.3333, 0.1667, 0.1096], ["Ga", 0.5, 0.5, 0.1096], ["Ga", 0.6667, 0.8333, 0.1096], ["Ga", 0.5, 0.0, 0.1096], ["Ga", 0.6667, 0.3333, 0.1096], ["Ga", 0.8333, 0.6667, 0.1096], ["Ga", 0.8333, 0.1667, 0.1096], ["N", 0.1667, 0.6667, 0.1231], ["N", 0.3333, 1.0, 0.1231], ["N", 0.1667, 0.1667, 0.1231], ["N", 0.3333, 0.5, 0.1231], ["N", 0.5, 0.8333, 0.1231], ["N", 0.5, 0.3333, 0.1231], ["N", 0.6667, 0.6667, 0.1231], ["N", 0.8333, 1.0, 0.1231], ["N", 0.6667, 0.1667, 0.1231], ["N", 0.8333, 0.5, 0.1231], ["N", 0.0, 0.8333, 0.1231], ["N", 1.0, 0.3333, 0.1231], ["Ga", 0.1667, 0.6667, 0.1643], ["Ga", 0.3333, 1.0, 0.1643], ["Ga", 0.1667, 0.1667, 0.1643], ["Ga", 0.3333, 0.5, 0.1643], ["Ga", 0.5, 0.8333, 0.1643], ["Ga", 0.5, 0.3333, 0.1643], ["Ga", 0.6667, 0.6667, 0.1643], ["Ga", 0.8333, 1.0, 0.1643], ["Ga", 0.6667, 0.1667, 0.1643], ["Ga", 0.8333, 0.5, 0.1643], ["Ga", 0.0, 0.8333, 0.1643], ["Ga", 1.0, 0.3333, 0.1643], ["N", 0.0, 0.5, 0.1778], ["N", 0.1667, 0.8333, 0.1778], ["N", 0.0, 0.0, 0.1778], ["N", 0.1667, 0.3333, 0.1778], ["N", 0.3333, 0.6667, 0.1778], ["N", 0.3333, 0.1667, 0.1778], ["N", 0.5, 0.5, 0.1778], ["N", 0.6667, 0.8333, 0.1778], ["N", 0.5, 0.0, 0.1778], ["N", 0.6667, 0.3333, 0.1778], ["N", 0.8333, 0.6667, 0.1778], ["N", 0.8333, 0.1667, 0.1778], ["Ga", 0.0, 0.5, 0.2191], ["Ga", 0.1667, 0.8333, 0.2191], ["Ga", 0.0, 0.0, 0.2191], ["Ga", 0.1667, 0.3333, 0.2191], ["Ga", 0.3333, 0.6667, 0.2191], ["Ga", 0.3333, 0.1667, 0.2191], ["Ga", 0.5, 0.5, 0.2191], ["Ga", 0.6667, 0.8333, 0.2191], ["Ga", 0.5, 0.0, 0.2191], ["Ga", 0.6667, 0.3333, 0.2191], ["Ga", 0.8333, 0.6667, 0.2191], ["Ga", 0.8333, 0.1667, 0.2191], ["N", 0.1667, 0.6667, 0.2326], ["N", 0.3333, 1.0, 0.2326], ["N", 0.1667, 0.1667, 0.2326], ["N", 0.3333, 0.5, 0.2326], ["N", 0.5, 0.8333, 0.2326], ["N", 0.5, 0.3333, 0.2326], ["N", 0.6667, 0.6667, 0.2326], ["N", 0.8333, 1.0, 0.2326], ["N", 0.6667, 0.1667, 0.2326], ["N", 0.8333, 0.5, 0.2326], ["N", 0.0, 0.8333, 0.2326], ["N", 1.0, 0.3333, 0.2326], ["H", 0.3333, 1.0, 0.2541], ["H", 0.1667, 0.1667, 0.2541], ["H", 0.3333, 0.5, 0.2541], ["H", 0.5, 0.8333, 0.2541], ["H", 0.6667, 0.6667, 0.2541], ["H", 0.6667, 0.1667, 0.2541], ["H", 0.8333, 0.5, 0.2541], ["H", 0.0, 0.8333, 0.2541], ["H", 1.0, 0.3333, 0.2541], ["O", 0.0336, 0.0721, 0.7466], ["O", 0.866, 0.3118, 0.6986], ["O", 0.9031, 0.0858, 0.8558], ["O", 0.3261, 0.2632, 0.7263], ["O", 0.5783, 0.5732, 0.7879], ["N", 0.5131, 0.7173, 0.6848], ["Al", 0.2544, 0.6979, 0.8306], ["O", 0.8257, 0.839, 0.7789], ["O", 0.8028, 0.0631, 0.7937], ["O", 0.0666, 0.2883, 0.8171], ["O", 0.2952, 0.8094, 0.8027], ["In", 0.4301, 0.03, 0.8091], ["O", 0.3743, 0.2007, 0.6312], ["O", 0.2745, 0.8834, 0.7443], ["O", 0.5523, 0.8385, 0.8572], ["O", 0.1077, 0.9328, 0.6822], ["O", 0.6083, 0.1751, 0.7429], ["O", 0.15, 0.8403, 0.961], ["In", 0.9524, 0.9553, 0.7049], ["In", 0.6747, 0.1719, 0.6585], ["O", 0.0043, 0.1615, 0.6837], ["Al", 0.9884, 0.15, 0.646], ["O", 0.8098, 0.7897, 0.8396], ["O", 0.1251, 0.3183, 0.6302], ["N", 0.6389, 0.0309, 0.6934], ["O", 0.775, 0.7927, 0.9081], ["O", 0.8328, 0.6797, 0.9589], ["O", 0.5591, 0.5958, 0.8648], ["O", 0.3204, 0.8258, 0.9139], ["In", 0.3373, 0.5037, 0.9382], ["Al", 0.9809, 0.8173, 0.6523], ["O", 0.1096, 0.3573, 0.7341], ["Al", 0.7376, 0.178, 0.7188], ["O", 0.0312, 0.0371, 0.8103], ["In", 0.133, 0.9245, 0.7657], ["Al", 0.9702, 0.5934, 0.8008], ["O", 0.5252, 0.954, 0.78], ["Al", 0.1144, 0.5098, 0.7518], ["O", 0.2445, 0.2126, 0.8475], ["O", 0.0731, 0.5732, 0.8276], ["Al", 0.8284, 0.8281, 0.9451], ["Al", 0.2108, 0.1823, 0.8095], ["O", 0.6434, 0.9857, 0.9061], ["O", 0.96, 0.6498, 0.6717], ["Al", 0.7018, 0.342, 0.8268], ["O", 0.8433, 0.1793, 0.961], ["In", 0.3695, 0.5247, 0.7927], ["N", 0.5168, 0.0008, 0.9601], ["Al", 0.3711, 0.812, 0.7652], ["O", 0.5291, 0.4939, 0.6289], ["In", 0.5215, 0.8311, 0.9388], ["O", 0.1692, 0.3296, 0.9619], ["Al", 0.117, 0.4405, 0.8346], ["O", 0.464, 0.8198, 0.7323], ["In", 0.4693, 0.8221, 0.6516], ["O", 0.8529, 0.6678, 0.6283], ["In", 0.4514, 0.2924, 0.7669], ["O", 0.9799, 0.9782, 0.9594], ["O", 0.3667, 0.6707, 0.9632], ["O", 0.7981, 0.3386, 0.8542], ["In", 0.6576, 0.58, 0.8286], ["O", 0.3241, 0.1575, 0.9604], ["Al", 0.8455, 0.9941, 0.7609], ["O", 0.8375, 0.1551, 0.6331], ["Al", 0.9286, 0.1201, 0.8194], ["O", 0.3081, 0.8366, 0.683], ["In", 0.4442, 0.0108, 0.7141], ["Al", 0.1504, 0.4843, 0.6427], ["O", 0.0152, 0.7738, 0.7987], ["O", 0.1813, 0.5125, 0.9169], ["O", 0.0028, 0.4957, 0.6298], ["In", 0.7517, 0.9065, 0.873], ["In", 0.0063, 0.3422, 0.938], ["O", 0.5555, 0.4523, 0.6792], ["Al", 0.6252, 0.6239, 0.8999], ["O", 0.5961, 0.4466, 0.7377], ["O", 0.6698, 0.3366, 0.9588], ["O", 0.4758, 0.1459, 0.9095], ["O", 0.3007, 0.6373, 0.6303], ["Al", 0.4337, 0.6574, 0.8638], ["O", 0.9876, 0.5048, 0.7728], ["Al", 0.5242, 0.3489, 0.6479], ["In", 0.3049, 0.0207, 0.658], ["In", 0.4189, 0.2296, 0.8707], ["O", 0.9673, 0.7906, 0.7346], ["O", 0.9855, 0.4978, 0.9608], ["O", 0.7984, 0.1147, 0.7458], ["In", 0.7322, 0.664, 0.7514], ["O", 0.4159, 0.0501, 0.8527], ["In", 0.4677, 0.9462, 0.881], ["Al", 0.1827, 0.2526, 0.746], ["O", 0.1458, 0.865, 0.6313], ["Al", 0.8706, 0.527, 0.6451], ["O", 0.0002, 0.5897, 0.8964], ["O", 0.2878, 0.6182, 0.7659], ["Al", 0.488, 0.3335, 0.7069], ["N", 0.2734, 0.3174, 0.7805], ["O", 0.0187, 0.1747, 0.9133], ["O", 0.4822, 0.4738, 0.9602], ["Al", 0.9174, 0.4147, 0.8802], ["O", 0.1599, 0.4632, 0.6786], ["N", 0.4712, 0.1783, 0.6854], ["In", 0.151, 0.1518, 0.9401], ["O", 0.794, 0.5134, 0.8115], ["O", 0.9983, 0.0066, 0.6318], ["O", 0.5565, 0.3571, 0.8391], ["Al", 0.6809, 0.1141, 0.7744], ["Al", 0.6107, 0.8653, 0.7099], ["O", 0.3206, 0.2891, 0.9074], ["O", 0.8366, 0.8133, 0.6728], ["Al", 0.03, 0.3244, 0.6989], ["In", 0.636, 0.6594, 0.6592], ["O", 0.6445, 0.2093, 0.8014], ["In", 0.6775, 0.1589, 0.935], ["O", 0.7501, 0.8632, 0.7297], ["N", 0.303, 0.0979, 0.7899], ["O", 0.0609, 0.3923, 0.8693], ["In", 0.103, 0.2277, 0.8743], ["O", 0.6599, 0.4944, 0.9112], ["O", 0.2857, 0.7148, 0.8681], ["O", 0.6263, 0.8043, 0.6296], ["O", 0.48, 0.655, 0.9076], ["O", 0.6855, 0.8289, 0.9614], ["Al", 0.9183, 0.8528, 0.8102], ["In", 0.4992, 0.3245, 0.9353], ["In", 0.3166, 0.6486, 0.7023], ["In", 0.8478, 0.5253, 0.9342], ["N", 0.3142, 0.5646, 0.8325], ["O", 0.8374, 0.3326, 0.9129], ["O", 0.1316, 0.603, 0.7211], ["In", 0.0932, 0.7523, 0.7049], ["Al", 0.1846, 0.6583, 0.9008], ["O", 0.4903, 0.0025, 0.6326], ["In", 0.3317, 0.9755, 0.9428], ["N", 0.6966, 0.3576, 0.6367]]}, "definitions": "The barrier for holes is the channel's valence edge less the insulator's, and that for electrons is the insulator's conduction edge less the channel's. By our own rule, the glass's valence edge passes over one filled level for every 20 anions, which in oxides usually puts it 0.2 to 0.7 eV under the highest, and with nitrogen can put it further. Its conduction edge passes over up to as many empty levels that are spread over fewer than ten atoms.", "notes_on_the_results": {"known_limit": "Against 12 measured cases on GaN and SiC, ten of this method's conduction edges were within about 0.8 eV, as often high as low. MgO's was about 3 eV too low, and that of an oxide of Al and Ti 1.5 eV too high. So a change in the barrier for electrons between insulators was no better than predicting none. "}, "run_times": ["r²SCAN and HSE06 on the channel's crystal (4 atoms): 11 s on 16 vCPUs (Intel Xeon).", "melt, quench and vibrations of the glass with PET-MAD, 6 runs (121 atoms): 1,070 to 2,894 s each on 4 vCPUs (AMD EPYC, Intel Xeon).", "r²SCAN relaxation of the glass in the DFT code, 6 runs (121 atoms): 257 to 461 s each on 16 vCPUs (Intel Xeon).", "levels of the glass in the DFT code, once with HSE06 and twice with dielectric-dependent PBE0, 6 runs (121 atoms): 355 to 848 s each on 16 vCPUs (Intel Xeon).", "melt and quench of the insulator on the channel with PET-MAD, 10 runs (303 atoms): 591 to 1,480 s each on 16 vCPUs (AMD EPYC, Intel Xeon).", "r²SCAN relaxation of the stack in the DFT code, 10 runs (393 atoms): 342 to 1,116 s each on 16 vCPUs (Intel Xeon)."]}